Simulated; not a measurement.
{"formula": "Ta4NbIr5", "space_group": "P4/mmm", "property": "orbital make-up of the electronic states", "method": {"name": "r²SCAN, with Löwdin's projections of the states", "program": "our DFT code", "known_error": "In our tests on 61 crystals, our DFT code and VASP agreed within 0.05 eV on a centre and 1 point on a share nine times in ten, but another choice of orbitals often changes a share by 10 to 60% of itself, and typically moves a centre by 0.1 eV, or by 0.3 for an early metal's d and 0.7 for a metal's p."}, "notes": ["Our DFT code projects the states on free atoms' orbitals, made orthogonal by Löwdin's method, and our own script averages over energy, so counts and shares are approximate.", "A shell's centre is the mean energy of the middle 80% of its filled states, over all its element's atoms, and its marks are the means around their 10% and 90% points. Its count includes its share of the bonds, so a formally empty shell has one too.", "Energies are from the Fermi level, and states are counted down to −12 eV, or −17 for Ta 5d and Nb 4d. A shell may have gaps between its marks, so its centre is a mean and needn't be a level. Weight in a distant band can pull a mark far out, and the centre too.", "Densities of states are of both spins, and are converged to about 5%, except beside narrow peaks and in dips. Those at the Fermi level are averaged over about 0.1 eV, so beside a steep edge they take in its tail.", "The rest of the states lies in shells that aren't named, such as most elements' outer s, or in no orbital, as between the atoms. Most metals' empty p shells aren't projected on, so their neighbours' counts and shares take in part of that weight.", "These states are calculated without spin–orbit coupling, which would split Ir 5d and Ta 5d."], "values": {"filled_shells": {"Ta 5d": {"electrons_per_atom": 3.9, "centre_eV": -2.97, "lower_mark_eV": -5.8, "upper_mark_eV": -0.4}, "Nb 4d": {"electrons_per_atom": 4.2, "centre_eV": -2.66, "lower_mark_eV": -5.4, "upper_mark_eV": -0.4}, "Ir 5d": {"electrons_per_atom": 7.9, "centre_eV": -3.38, "lower_mark_eV": -5.5, "upper_mark_eV": -1.2}}, "states_at_the_fermi_level_per_eV_per_atom": 0.7, "mean_states_per_eV_per_atom_in_ranges_from_the_fermi_level": {"−1.5 to 0 eV": 0.88, "−0.3 to 0 eV": 0.77, "0 to 0.3 eV": 0.68, "0 to 1.5 eV": 0.51}, "shares_at_the_fermi_level_percent": {"Ta 5d": 49, "Ir 5d": 26, "Nb 4d": 12, "the rest": 12}, "states_at_the_fermi_level_per_eV_per_atom_of_its_element": {"Ta 5d": 0.86, "Nb 4d": 0.87, "Ir 5d": 0.37}}, "structure": {"cell": {"a": 2.868, "c": 19.256}, "sites": [["Ta", "2g", 0, 0, 0.2001], ["Ta", "2g", 0, 0, 0.4001], ["Nb", "1a", 0, 0, 0], ["Ir", "1d", 0.5, 0.5, 0.5], ["Ir", "2h", 0.5, 0.5, 0.1017], ["Ir", "2h", 0.5, 0.5, 0.3001]], "relaxed_in": "r²SCAN", "starting_structure": "a calculated one from the Alexandria database"}, "ground_state": {"method": "r²SCAN", "program": "our DFT code", "energy_above_hull_meV_per_atom": 8, "magnetic_order": "none"}, "notes_on_the_results": {"notes": ["Within 1.5 eV of the Fermi level the density of states, per eV and atom and averaged over about 0.1 eV, is highest (1.07) at −0.75 eV. Within 1.5 eV of the Fermi level it is lowest (0.34) at +1.15 eV."]}, "run_times": {"this_property": ["Our DFT code, r²SCAN single point with density of states (10 atoms, 432 k-points, 2,116-point k-mesh for the density of states): 25 s on 16 vCPUs (Intel Xeon)."]}}